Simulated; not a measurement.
{"formula": "CuAl", "space_group": "Pnma", "property": "optical response and colour of a metal", "method": {"name": "r²SCAN", "program": "dft", "known_error": "In our tests on 21 metals, its reflectance near 633 nm missed the measured one by 4 percentage points in the median, but by 19 to 28 in copper, TiN and AuAl₂, and in an earlier test by 38 in VN."}, "notes": ["The spectrum is that of independent particles, without local fields or spin–orbit coupling. The free electrons' damping isn't calculated, but taken as 0.1 eV. The transitions between bands are smeared by 0.1 eV, and their lifetimes, which would smooth peaks and dips, are left out.", "A reflectance is a flat surface's at normal incidence, and the colour is that of its mirror reflection in daylight. They and ε are means over polarisations. The film is free-standing and has that mean ε, and the sunlight is AM1.5G. The sphere is far smaller than the wavelength, and a value for a range is a mean over photon energy.", "r²SCAN puts the filled d bands of Cu too high, so any transitions from them begin too low, in a true metal by some tenths of an eV.", "The lowest plasmon is taken as the first energy at which ε₁ rises through zero with an ε₂ under 2, or under 5 if that zero is sharp. The strongest peak of energy loss can lie far higher. Over 8 eV ε₁ often grazes zero, so the plasmon can be many eV wide, and another zero could have counted. Its energy hasn't been tested against measurement."], "caution": "The crystal's structure or ground state is in some doubt; see the notes after the results.", "structure": {"cell": {"a": 5.146, "b": 4.07, "c": 5.08}, "sites": [["Cu", "4c", 0.0423, 0.25, 0.1472], ["Al", "4c", 0.1464, 0.25, 0.634]], "relaxed_in": "r²SCAN", "starting_structure": "a calculated one from the Alexandria database"}, "values": {"unscreened_plasma_energy_of_free_electrons_eV": 6.95, "least_unscreened_plasma_energy_over_polarisations_eV": 6.76, "polarisation_of_plasmon_and_onset": "none, as they are those of the mean ε", "lowest_plasmon_eV": 17.04, "interband_onset_eV": null, "reflectance_percent": {"450 nm": 67, "550 nm": 63, "633 nm": 63, "650 nm": 63}, "permittivity_at_633_nm": {"ε1": -4.2, "ε2": 28}, "interband_ε2": {"0.5 eV": 44, "0.75 eV": 29, "1 eV": 29, "1.25 eV": 29, "1.5 eV": 25, "2 eV": 27, "3 eV": 21, "5 eV": 5.7}, "plasmonic_quality_−ε1/ε2_at_633_nm": 0.15, "colour_CIELAB": {"L*": 84, "a*": 1, "b*": -2, "C*": 3}, "sunlight_absorbed_by_an_opaque_piece_percent": 32, "daylight_through_a_10_nm_film_percent": 15, "width_of_hyperbolic_range_eV": 0.0, "absorption_of_a_small_sphere_in_water_um2_per_um3": {"400 to 700 nm": 9.3, "700 to 1350 nm": 4.7}, "mean_interband_ε2_from_800_to_2500_nm": 30}, "ground_state": {"method": "r²SCAN", "program": "dft", "energy_above_hull_meV_per_atom": 31, "magnetic_order": "none"}, "notes_on_the_results": {"notes": ["The free electrons' plasma energy is 6.95 eV (7.2 along a, 6.8 along b and 6.9 along c). With the transitions between bands, the lowest plasmon lies at 17.04 eV, where the mean ε₁ rises through zero and ε₂, with the free electrons' part, is 0.51.", "The mean ε₂ of the transitions between bands is already over 1 at 0.3 eV, the lowest energy that is looked at, so no onset is given. A clear window, in which it stays under 1 just above the plasmon, is looked for only where the plasmon lies under 5 eV.", "At 633 nm, by axis, ε is −21 + 25i along a, 3.2 + 30i along b and 5.5 + 28i along c. Depending on the polarisation, it reflects 75% along a, 58% along b and 56% along c, a contrast of 19 points.", "The absorption of a small sphere of it in water has no strong, clear peak between 0.5 and 5 eV, but rises to 92 μm² per μm³ by 5 eV. The sphere's plasmon needs ε₁ near −3.5 and a small ε₂.", "From 1.43 eV to 2.48 eV, ε₁ is negative for one polarisation and positive for another. But to count as hyperbolic it has to be larger in size than ε₂ in both, and no such range is 0.05 eV wide. Within that stretch it comes nearest at 1.64 eV, where ε is −25 + 35i along a, 7.3 + 24i along b and 5.4 + 21i along c.", "The remaining notes are on the crystal's structure and ground state.", "The crystal lies 31 meV per atom above another structure of this formula, a measured one (COD 9017528) in space group C2/m."]}, "run_times": {"this_property": ["r²SCAN single point with independent-particle optics (8 atoms, 588 k-points, 34 empty bands): 17 min on 4 vCPUs (AMD EPYC)."]}}